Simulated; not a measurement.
{"formula": "SnP3", "space_group": "R-3m", "property": "orbital make-up of the electronic states", "method": {"name": "r²SCAN, with Löwdin's projections of the states", "program": "our DFT code", "known_error": "In our tests on 61 crystals, our DFT code and VASP agreed within 0.05 eV on a centre and 1 point on a share nine times in ten, but another choice of orbitals often changes a share by 10 to 60% of itself, and typically moves a centre by 0.1 eV, or by 0.3 for an early metal's d and 0.7 for a metal's p."}, "notes": ["Our DFT code projects the states on free atoms' orbitals, made orthogonal by Löwdin's method, and our own script averages over energy, so counts and shares are approximate.", "A shell's centre is the mean energy of the middle 80% of its filled states, over all its element's atoms, and its marks are the means around their 10% and 90% points. Its count includes its share of the bonds, so a formally empty shell has one too.", "Energies are from the Fermi level, and states are counted down to −17 eV. A shell may have gaps between its marks, so its centre is a mean and needn't be a level. Weight in a distant band can pull a mark far out, and the centre too.", "Densities of states are of both spins, and are converged to about 5%, except beside narrow peaks and in dips. Those at the Fermi level are averaged over about 0.1 eV, so beside a steep edge they take in its tail.", "The rest of the states lies in shells that aren't named, such as most elements' outer s, or in no orbital, as between the atoms.", "These states are calculated without spin–orbit coupling, which would split Sn 5p."], "structure": {"cell": {"a": 7.401, "c": 10.768}, "sites": [["Sn", "6c", 0, 0, 0.2456], ["P", "18h", 0.1532, 0.8468, 0.5481]], "relaxed_in": "r²SCAN", "starting_structure": "a measured one from the Crystallography Open Database"}, "values": {"filled_shells": {"Sn 5s": {"electrons_per_atom": 1.6, "centre_eV": -7.16, "lower_mark_eV": -11.2, "upper_mark_eV": -1.7}, "Sn 5p": {"electrons_per_atom": 2.1, "centre_eV": -4.63, "lower_mark_eV": null, "upper_mark_eV": -1.4}, "P 3p": {"electrons_per_atom": 3.4, "centre_eV": -4.53, "lower_mark_eV": -10.0, "upper_mark_eV": -1.7}}, "states_at_the_fermi_level_per_eV_per_atom": 0.21, "mean_states_per_eV_per_atom_in_ranges_from_the_fermi_level": {"−1.5 to 0 eV": 0.18, "−0.3 to 0 eV": 0.21, "0 to 0.3 eV": 0.22, "0 to 1.5 eV": 0.27}, "shares_at_the_fermi_level_percent": {"P 3p": 50, "Sn 5p": 21, "Sn 5s": 17, "the rest": 13}, "states_at_the_fermi_level_per_eV_per_atom_of_its_element": {"Sn 5s": 0.15, "Sn 5p": 0.18, "P 3p": 0.14}}, "ground_state": {"method": "r²SCAN", "program": "our DFT code", "energy_above_hull_meV_per_atom": 12, "magnetic_order": "none"}, "notes_on_the_results": {"notes": ["Part of Sn 5p lies far down, among the s bands, which pull its lower mark down to −11.9 eV, so that isn't given as a value.", "Within 1.5 eV of the Fermi level the density of states, per eV and atom and averaged over about 0.1 eV, is highest (0.52) at the upper end of that range. Within 1.5 eV of the Fermi level it is lowest (0.15) at −0.95 eV."]}, "run_times": {"this_property": ["Our DFT code, r²SCAN single point with density of states (8 atoms, 7×7×7 k-mesh, 12×12×12 k-mesh for the density of states): 6 s on 16 vCPUs (AMD EPYC)."]}}